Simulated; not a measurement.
{"formula": "TiS2", "space_group": "R-3m", "property": "orbital make-up of the electronic states", "method": {"name": "r²SCAN+rVV10, with Löwdin's projections of the states", "program": "our DFT code", "known_error": "In our tests on 61 crystals, our DFT code and VASP agreed within 0.05 eV on a centre and 1 point on a share nine times in ten, but another choice of orbitals often changes a share by 10 to 60% of itself, and typically moves a centre by 0.1 eV, or by 0.3 for an early metal's d and 0.7 for a metal's p."}, "notes": ["Our DFT code projects the states on free atoms' orbitals, made orthogonal by Löwdin's method, and our own script averages over energy, so counts and shares are approximate.", "A shell's centre is the mean energy of the middle 80% of its filled states, over all its element's atoms, and its marks are the means around their 10% and 90% points. Its count includes its share of the bonds, so a formally empty shell has one too.", "Energies are from the valence-band top, and states are counted down to −17 eV. A shell may have gaps between its marks, so its centre is a mean and needn't be a level. Weight in a distant band can pull a mark far out, and the centre too.", "The shares of the highest filled and the lowest empty state are means over any states that are degenerate with them. Those within 0.3 eV can differ, since a flatter band nearby can outweigh that state.", "The rest of the states lies in shells that aren't named, such as most elements' outer s, or in no orbital, as between the atoms. Most metals' empty p shells aren't projected on, so their neighbours' counts and shares take in part of that weight.", "The remaining notes are on the crystal's structure and ground state.", "A crystal with this formula and space group has been made, but this one began from another, predicted structure, and needn't have the same arrangement of atoms."], "caution": "The crystal's structure or ground state is in some doubt; see the notes after the results.", "values": {"filled_shells": {"Ti 3d": {"electrons_per_atom": 2.6, "centre_eV": null, "lower_mark_eV": null, "upper_mark_eV": -1.7}, "S 3p": {"electrons_per_atom": 4.5, "centre_eV": -3.0, "lower_mark_eV": -4.7, "upper_mark_eV": -1.3}}, "shares_within_0.3_eV_of_the_valence_band_top_percent": {"S 3p": 88, "Ti 3d": 10, "the rest": 1}, "shares_within_0.3_eV_of_the_conduction_band_bottom_percent": {"Ti 3d": 79, "S 3p": 16, "the rest": 6}, "shares_of_the_highest_filled_state_percent": {"S 3p": 99, "the rest": 1}, "shares_of_the_lowest_empty_state_percent": {"Ti 3d": 81, "S 3p": 13, "the rest": 6}}, "structure": {"cell": {"a": 3.411, "c": 17.816}, "sites": [["Ti", "3a", 0, 0, 0], ["S", "6c", 0, 0, 0.2544]], "relaxed_in": "r²SCAN+rVV10", "starting_structure": "a calculated one from the Open Quantum Materials Database"}, "ground_state": {"method": "r²SCAN+rVV10", "program": "our DFT code", "energy_above_hull_meV_per_atom": 10, "magnetic_order": "none"}, "notes_on_the_results": {"notes": ["Part of Ti 3d lies far down, among the s bands, which pull its lower mark down to −8.2 eV, and can pull its centre too, which comes out at −3.33 eV, so neither is given as a value.", "The remaining notes are on the crystal's structure and ground state.", "The crystal lies 10 meV per atom above another structure of this formula, one from the Materials Project in space group P-3m1.", "In r²SCAN+rVV10, a gap as narrow as this crystal's is often half the real one, or less."]}, "run_times": {"this_property": ["Our DFT code, r²SCAN+rVV10 single point with density of states (3 atoms, 12×12×12 k-mesh, 19×19×19 k-mesh for the density of states): 7 s on 16 vCPUs (Intel Xeon)."]}}